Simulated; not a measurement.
{"material": "amorphous Si₂₂Se₆₈S₁₀", "family": "selector and phase-change alloys", "design": {"base": "Se", "second": "S", "second_percent": 10, "third": "Si", "third_percent": 22, "fourth": null, "fourth_percent": 0}, "nominal_atomic_percent": {"S": 10.0, "Se": 68.0, "Si": 22.0}, "method": "One cell of this glass, which learned potentials quenched from the melt and DFT then relaxed. One cell's values scatter about the glass's. The melts were cooled under a load, which was chosen to bring six trial glasses near their measured densities. So fast a quench leaves more disorder than a real glass has, and the composition may really crystallise or unmix. VASP then calculated the cells in r²SCAN+rVV10 at one k-point, without spin. A cell counts as relaxed if no force is over 0.15 eV/Å. A learned potential proposes how the ions follow a strain or a field, and directions in which it slides are pinned. That can leave one cell's modulus a fifth too high. The moduli are Voigt's averages, an upper bound. Neighbours are counted within 0.4 Å of the sum of their covalent radii but not across four-membered rings, and their means are over the atoms. The mean bond length averages each kind of bond's median. The formation energy is from the elements' crystals and molecules, whose runs had their own cutoff and k-meshes, with no correction. The electrons' responses are plain r²SCAN's. The spectrum is of independent electrons on a finer mesh, with the empty bands raised by HSE06's shift. Tauc's line is fitted where α is 100,000 to 400,000 per cm. The index is at 1550 nm, from that spectrum alone. The index leaves out the defects' absorption, below the Tauc gap or under 0.25 eV in r²SCAN. A nearly gapless cell's index can be a fifth from the others'.", "check_against_measurements": {"summary": "Against measurements on chalcogenide films and glasses, this method's mean error, and its root-mean-square error in a change, were: density 3% low and 4% (32 cases, and 1 with no value); Young's modulus 14% low and 20% (32 cases); index 7% high and 11% (18 cases); dielectric constant κ 4% high and 24% (8 cases, and 2 with no value); Tauc gap 22% low and 29% (27 cases). Over amorphous materials of all sorts, they were 1% high and 2% for 50 bond lengths, and 1% high and 13% for 53 coordination numbers. Between like materials the Tauc gap did no better than predicting no change. There were too few cases to judge dielectric constant κ. No formation energy or thermal conductivity was compared.", "properties": {"density": {"bar": "met", "least_change_taken_as_resolved": "10%"}, "Young's modulus": {"bar": "missed, with an error in a change of 20%, against a bar of 13% and 44% for predicting no change", "least_change_taken_as_resolved": "22%"}, "refractive index": {"bar": "missed, with an error in a change of 11%, against a bar of 3.5% and 22% for predicting no change", "least_change_taken_as_resolved": "13%"}, "mean bond length": {"bar": "missed, with an error in a change of 2.7% among films, against a bar of 2% and 22% for predicting no change", "least_change_taken_as_resolved": "4%"}, "mean coordination number": {"bar": "missed, with an error in a change of 13% (15% among films), against a bar of 10% and 69% for predicting no change", "least_change_taken_as_resolved": "17%"}}, "failed": {"Tauc gap, between like materials": "an error in a change of 29%, against a bar of 9% and 24% for predicting no change"}}, "atoms_in_the_cell": {"S": 10, "Se": 68, "Si": 22}, "density_g_per_cm3": 3.427, "youngs_modulus_gpa": 10.045, "mean_coordination": 2.44, "mean_bond_length_angstrom": 2.283, "formation_energy_ev_per_atom": -0.267, "bulk_modulus_gpa": 9.519, "shear_modulus_gpa": 3.793, "failures": [], "structure_from_the_learned_potential": {"cubic_cell_side_angstrom": 14.51, "positions_angstrom": {"S": [[7.69, 3.887, 2.604], [3.833, 5.377, 5.951], [1.293, 3.772, 0.409], [9.866, 1.176, 1.79], [2.728, 11.804, 0.009], [1.933, 8.468, 0.942], [1.116, 7.008, 10.747], [12.172, 7.601, 5.641], [1.554, 2.497, 9.054], [13.184, 4.666, 9.948]], "Se": [[10.324, 3.321, 8.494], [4.491, 4.297, 0.974], [4.319, 12.711, 4.098], [10.568, 11.509, 2.978], [1.228, 1.822, 6.974], [6.165, 0.814, 1.458], [6.899, 2.56, 7.488], [1.019, 12.289, 5.956], [10.275, 5.431, 0.738], [7.172, 8.481, 10.189], [0.441, 10.233, 12.561], [11.088, 13.005, 4.682], [3.703, 1.145, 13.782], [2.633, 1.246, 2.701], [5.905, 12.689, 12.454], [1.58, 6.269, 8.695], [11.112, 5.684, 5.226], [3.433, 1.806, 6.154], [6.901, 8.06, 7.775], [12.767, 3.312, 2.564], [2.809, 4.301, 9.055], [10.709, 6.984, 8.77], [10.411, 11.691, 10.884], [4.824, 6.094, 11.929], [9.205, 8.45, 2.709], [8.539, 12.239, 2.041], [13.311, 7.061, 2.217], [2.482, 13.127, 11.092], [3.473, 3.515, 4.602], [7.552, 10.797, 5.09], [4.194, 9.949, 11.925], [3.454, 9.762, 9.689], [6.809, 7.135, 0.547], [4.248, 6.783, 4.383], [13.362, 6.385, 13.246], [10.981, 0.862, 11.673], [0.978, 8.536, 4.552], [7.518, 11.0, 13.255], [12.382, 2.936, 0.245], [10.107, 4.797, 11.849], [0.935, 11.073, 7.986], [7.222, 3.513, 13.482], [3.982, 13.24, 7.847], [10.335, 13.903, 8.159], [0.415, 0.199, 0.912], [9.154, 12.246, 14.265], [13.131, 13.66, 14.108], [7.19, 6.466, 11.219], [8.3, 4.391, 7.784], [12.653, 4.312, 6.354], [0.096, 1.996, 12.147], [7.059, 0.179, 12.497], [14.136, 10.795, 1.782], [12.725, 14.482, 3.845], [10.076, 8.374, 13.413], [5.888, 2.074, 9.519], [10.086, 10.205, 7.381], [9.967, 2.392, 4.954], [12.08, 8.139, 10.329], [13.589, 13.562, 10.219], [0.11, 4.974, 5.153], [7.697, 0.662, 10.327], [6.801, 0.692, 3.761], [6.657, 6.857, 4.483], [5.326, 9.711, 2.428], [7.222, 11.679, 8.795], [3.642, 2.802, 12.104], [3.993, 9.888, 6.14]], "Si": [[5.083, 4.211, 13.109], [9.086, 7.362, 0.695], [13.821, 6.991, 4.445], [14.472, 2.185, 14.4], [6.494, 3.049, 1.09], [7.8, 10.093, 7.254], [2.447, 11.306, 12.47], [6.947, 8.109, 2.613], [8.553, 2.009, 3.244], [5.35, 10.688, 4.499], [11.355, 1.668, 3.251], [1.175, 10.333, 0.204], [13.162, 0.254, 12.117], [11.069, 6.307, 13.292], [2.744, 11.892, 9.192], [9.499, 11.872, 8.818], [0.353, 8.706, 2.367], [3.283, 12.06, 6.003], [11.322, 13.677, 10.201], [11.091, 5.013, 9.809], [13.57, 6.49, 10.973], [2.883, 2.471, 0.942]]}}, "structure_relaxed_by_dft": {"cubic_cell_side_angstrom": 14.514, "positions_angstrom": {"S": [[7.704, 3.871, 2.605], [3.928, 5.365, 6.069], [1.303, 3.792, 0.406], [9.912, 1.173, 1.812], [2.711, 11.781, 0.034], [1.822, 8.435, 0.873], [1.109, 7.012, 10.732], [12.243, 7.574, 5.754], [1.42, 2.487, 9.018], [13.189, 4.695, 9.925]], "Se": [[10.342, 3.306, 8.444], [4.508, 4.316, 0.957], [4.354, 12.718, 4.121], [10.542, 11.5, 2.964], [1.202, 1.8, 6.919], [6.173, 0.796, 1.483], [6.88, 2.605, 7.482], [1.027, 12.307, 6.003], [10.248, 5.447, 0.711], [7.18, 8.5, 10.235], [0.419, 10.301, 12.521], [11.063, 12.978, 4.662], [3.722, 1.151, 13.798], [2.614, 1.287, 2.721], [5.884, 12.682, 12.424], [1.616, 6.276, 8.697], [11.193, 5.668, 5.292], [3.44, 1.755, 6.203], [6.878, 8.076, 7.826], [12.763, 3.359, 2.6], [2.724, 4.238, 9.092], [10.668, 6.966, 8.768], [10.43, 11.685, 10.87], [4.844, 6.059, 11.848], [9.159, 8.456, 2.683], [8.543, 12.286, 1.992], [13.221, 7.073, 2.262], [2.538, 13.174, 11.129], [3.543, 3.529, 4.712], [7.544, 10.716, 5.074], [4.156, 9.911, 11.96], [3.464, 9.798, 9.703], [6.776, 7.178, 0.483], [4.213, 6.789, 4.488], [13.345, 6.423, 13.235], [10.992, 0.841, 11.666], [1.005, 8.548, 4.498], [7.541, 11.014, 13.176], [12.381, 2.996, 0.297], [10.123, 4.768, 11.845], [1.005, 11.064, 8.024], [7.213, 3.466, 13.485], [4.021, 13.27, 7.853], [10.421, 13.877, 8.127], [0.426, 0.215, 0.914], [9.138, 12.299, 14.196], [13.099, 13.708, 14.15], [7.213, 6.45, 11.216], [8.335, 4.405, 7.731], [12.754, 4.215, 6.27], [0.084, 2.019, 12.17], [7.027, 0.175, 12.482], [14.064, 10.793, 1.739], [12.733, 14.488, 3.898], [10.055, 8.388, 13.381], [5.968, 2.129, 9.562], [10.088, 10.18, 7.365], [9.967, 2.408, 4.979], [12.009, 8.121, 10.339], [13.638, 13.562, 10.239], [0.194, 4.991, 5.101], [7.749, 0.669, 10.321], [6.827, 0.677, 3.776], [6.634, 6.78, 4.408], [5.277, 9.682, 2.44], [7.255, 11.699, 8.794], [3.623, 2.791, 12.106], [3.975, 9.894, 6.172]], "Si": [[5.087, 4.196, 13.097], [9.056, 7.382, 0.665], [13.838, 7.002, 4.465], [14.465, 2.215, 14.435], [6.489, 3.037, 1.109], [7.797, 10.089, 7.261], [2.448, 11.331, 12.489], [6.906, 8.083, 2.583], [8.577, 1.996, 3.245], [5.329, 10.663, 4.507], [11.372, 1.678, 3.294], [1.125, 10.336, 0.182], [13.174, 0.261, 12.141], [11.05, 6.32, 13.267], [2.788, 11.942, 9.221], [9.538, 11.865, 8.796], [0.289, 8.702, 2.334], [3.292, 12.074, 6.021], [11.37, 13.662, 10.193], [11.089, 4.992, 9.792], [13.554, 6.508, 10.96], [2.889, 2.486, 0.951]]}}, "run_times": ["melt and quench on a learned NEP in LAMMPS, and an anneal on PET-MAD-S 1.6, 6 runs (100 atoms): 788 to 1,282 s each on 4 vCPUs (AMD EPYC, Intel Xeon).", "r²SCAN+rVV10 relaxation in VASP, 6 runs (100 atoms): 530 to 3,357 s each on 16 vCPUs (AMD EPYC).", "r²SCAN response to a field in VASP, 4 runs (100 atoms): 2,093 to 3,296 s each on 16 vCPUs (AMD EPYC).", "r²SCAN+rVV10 force constants in VASP, 4 runs (100 atoms): 604 to 862 s each on 16 vCPUs (AMD EPYC).", "r²SCAN+rVV10 elastic constants in VASP, with no result, 2 runs: 1,270 to 1,525 s each on 16 vCPUs (AMD EPYC).", "HSE06 levels in VASP, 4 runs (100 atoms): 195 to 297 s each on 16 vCPUs (AMD EPYC).", "r²SCAN optical spectrum in VASP, 4 runs (100 atoms): 549 to 1,183 s each on 16 vCPUs (AMD EPYC, Intel Xeon).", "r²SCAN+rVV10 elastic constants in VASP, 4 runs (100 atoms): 845 to 1,813 s each on 16 vCPUs (AMD EPYC, Intel Xeon)."]}